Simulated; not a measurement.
{"material": "amorphous Zr₀.₈Y₀.₂O₁.₉ on Ge", "family": "amorphous insulators on silicon, germanium and other cubic channels", "design": {"channel": "Ge", "host": "Zr", "guest": "Y", "share": 0.2, "nitrogen": 0}, "what": "one periodic stack of amorphous Zr₀.₈Y₀.₂O₁.₉ and Ge(001), with two interfaces", "formula": "Y8Zr32Ge88O92", "method": "A stack is periodic, with two abrupt interfaces on Ge(001), and has no native oxide, interlayer, hydrogen or fixed charge. The insulator has just enough extra anions to take the electrons of the faces' cut bonds. The insulator was melted and quenched between the faces by the learned potential PET-MAD, with every mass set to 25 u, under restraints that keep the channel whole, its back bonds free of anions, the anions apart and the film unpolarised. Then r²SCAN relaxed it for up to about eight steps at one k-point, with the channel's inner planes held, and lined up the two sides by the potentials at their atoms. The insulator's edges are medians over 6 cells of the glass alone, which PET-MAD quenched and r²SCAN relaxed. They are from PBE0 with 1/ε∞ of exact exchange, in one snapshot of PET-MAD's zero-point and 300 K vibrations. The channel's edges are HSE06's at r²SCAN's lattice, with the valence edge raised as spin–orbit coupling raises r²SCAN's. The code is our DFT code, but for the channel's lattice and spin–orbit shift and the glass's ε∞, which are VASP's.", "check_against_measurements": {"summary": "This method failed its check, against internal photoemission from one group on 12 channels and photoemission from seven groups on silicon. Between channels, a change in the insulator's conduction edge over the channel's valence edge was 0.68 eV off (root mean square), where 0.5 was allowed and predicting no change gives 0.70. A change of insulator was 0.69 eV off for electrons, against 0.64, and 0.87 for holes, against 0.92. Without silica, both were about twice as far off as predicting no change. Against internal photoemission, the conduction edges of insulators other than silica lay 0.5 eV too low on silicon, on average, and 0.5 eV too high on germanium. Barriers for holes were 0.7 eV too high on average, and Al₂O₃'s and HfO₂'s on silicon 0.9 to 2.3 eV too high. Nine of the alloy channels weren't compared, SiGe among them. The channel's gap, which the barrier for electrons subtracts, is unchecked, as are the density, the permittivity and the bonds.", "properties": {}}, "caveats": ["The potential feels no long-range field, and it sets where the ions near the interface end up, and so the interface's dipole. Melting eight pairs again in r²SCAN moved their mean barriers by up to 0.7 eV, and the standard errors leave that out.", "A stack has a gap if r²SCAN gives it over 0.3 eV at its one k-point. The others are averaged in, and the mean is unsound if they are the majority.", "By our own rule, a cell is partly crystallised if its cations' strongest Bragg peak is over half a perfect crystal's. Glassy ones have 0.15 to 0.4 of it, and some lie between.", "The hybrid's gaps of these glasses can miss those of real films by about 2 eV either way. Silica's is 9.9 eV against a measured 8.9 (Afanas'ev and Stesmans, 2000)."], "this_stack": {"electron_barrier_ev": 2.639, "hole_barrier_ev": 2.337, "r2scan_gap_at_one_k_point_ev": 0.365}, "mean_of_all_stacks": {"electron_barrier_ev": 2.213, "hole_barrier_ev": 2.762, "percent_with_a_gap": 100.0}, "partly_crystallised": false, "strongest_bragg_peak_of_the_cations": 0.32, "mean_atom_of_the_channel_faces": {"bonds_to_insulator_anions": 2.0, "bonds_to_insulator_cations": 0.0, "bonds_along_the_face": 0.125, "share_with_under_four_bonds": 0.0}, "largest_force_left_ev_angstrom": 0.27, "quench_ps": 13.8, "structure_from_learned_potential": {"lattice_angstrom": [[11.361, 0.0, 0.0], [0.0, 11.361, 0.0], [0.0, 0.0, 30.69]], "sites_fractional": [["Ge", 0.9738, 0.9854, 0.4697], ["Ge", 0.2575, 0.3291, 0.4846], ["Ge", 0.987, 0.5155, 0.4583], ["Ge", 0.2703, 0.7651, 0.466], ["Ge", 0.4639, 0.9965, 0.467], ["Ge", 0.7906, 0.2795, 0.4731], ["Ge", 0.5, 0.4805, 0.4674], ["Ge", 0.7704, 0.7633, 0.4633], ["Ge", 0.1344, 0.3871, 0.4191], ["Ge", 0.3552, 0.1496, 0.4243], ["Ge", 0.1211, 0.8762, 0.422], ["Ge", 0.385, 0.6237, 0.4202], ["Ge", 0.6364, 0.3686, 0.4213], ["Ge", 0.8783, 0.1317, 0.4215], ["Ge", 0.6148, 0.8788, 0.422], ["Ge", 0.8683, 0.6336, 0.4112], ["Ge", 0.0057, 0.2527, 0.3733], ["Ge", 0.2515, 0.0054, 0.3745], ["Ge", 0.0051, 0.7559, 0.3704], ["Ge", 0.2569, 0.5069, 0.3714], ["Ge", 0.5011, 0.2462, 0.3742], ["Ge", 0.7486, 0.0031, 0.3744], ["Ge", 0.5028, 0.7507, 0.372], ["Ge", 0.7441, 0.497, 0.3705], ["Ge", 0.125, 0.125, 0.3239], ["Ge", 0.375, 0.375, 0.3239], ["Ge", 0.125, 0.625, 0.3239], ["Ge", 0.375, 0.875, 0.3239], ["Ge", 0.625, 0.125, 0.3239], ["Ge", 0.875, 0.375, 0.3239], ["Ge", 0.625, 0.625, 0.3239], ["Ge", 0.875, 0.875, 0.3239], ["Ge", 0.0, 0.0, 0.2776], ["Ge", 0.25, 0.25, 0.2776], ["Ge", 0.0, 0.5, 0.2776], ["Ge", 0.25, 0.75, 0.2776], ["Ge", 0.5, 0.0, 0.2776], ["Ge", 0.75, 0.25, 0.2776], ["Ge", 0.5, 0.5, 0.2776], ["Ge", 0.75, 0.75, 0.2776], ["Ge", 0.125, 0.375, 0.2314], ["Ge", 0.375, 0.125, 0.2314], ["Ge", 0.125, 0.875, 0.2314], ["Ge", 0.375, 0.625, 0.2314], ["Ge", 0.625, 0.375, 0.2314], ["Ge", 0.875, 0.125, 0.2314], ["Ge", 0.625, 0.875, 0.2314], ["Ge", 0.875, 0.625, 0.2314], ["Ge", 0.0, 0.25, 0.1851], ["Ge", 0.25, 0.0, 0.1851], ["Ge", 0.0, 0.75, 0.1851], ["Ge", 0.25, 0.5, 0.1851], ["Ge", 0.5, 0.25, 0.1851], ["Ge", 0.75, 0.0, 0.1851], ["Ge", 0.5, 0.75, 0.1851], ["Ge", 0.75, 0.5, 0.1851], ["Ge", 0.125, 0.125, 0.1388], ["Ge", 0.375, 0.375, 0.1388], ["Ge", 0.125, 0.625, 0.1388], ["Ge", 0.375, 0.875, 0.1388], ["Ge", 0.625, 0.125, 0.1388], ["Ge", 0.875, 0.375, 0.1388], ["Ge", 0.625, 0.625, 0.1388], ["Ge", 0.875, 0.875, 0.1388], ["Ge", 0.0, 0.0002, 0.0951], ["Ge", 0.2575, 0.2418, 0.0922], ["Ge", 0.0019, 0.4946, 0.0906], ["Ge", 0.2577, 0.7469, 0.0919], ["Ge", 0.5026, 0.998, 0.0902], ["Ge", 0.7529, 0.253, 0.0892], ["Ge", 0.5062, 0.4981, 0.0924], ["Ge", 0.7602, 0.7404, 0.0945], ["Ge", 0.1298, 0.3624, 0.0469], ["Ge", 0.373, 0.1158, 0.0407], ["Ge", 0.1312, 0.8806, 0.0513], ["Ge", 0.3884, 0.6245, 0.0459], ["Ge", 0.6344, 0.3875, 0.0421], ["Ge", 0.8894, 0.1276, 0.0463], ["Ge", 0.6439, 0.8718, 0.0513], ["Ge", 0.868, 0.6102, 0.0441], ["Ge", 0.0469, 0.2066, 0.998], ["Ge", 0.1988, 0.0283, 0.9974], ["Ge", 0.9968, 0.7577, 0.0089], ["Ge", 0.2731, 0.4775, 0.0054], ["Ge", 0.4866, 0.2716, 0.0015], ["Ge", 0.7879, 0.9747, 0.0049], ["Ge", 0.531, 0.7474, 0.0033], ["Ge", 0.7264, 0.531, 0.9803], ["O", 0.8019, 0.3004, 0.8914], ["O", 0.5508, 0.2326, 0.9528], ["Y", 0.6496, 0.7169, 0.8884], ["O", 0.6468, 0.3261, 0.8264], ["Zr", 0.2501, 0.89, 0.732], ["Zr", 0.9701, 0.1932, 0.8875], ["O", 0.1385, 0.1554, 0.8852], ["O", 0.9071, 0.8763, 0.9862], ["O", 0.4869, 0.236, 0.6709], ["O", 0.0461, 0.2074, 0.7216], ["Zr", 0.6954, 0.9584, 0.7376], ["Zr", 0.5747, 0.219, 0.7313], ["O", 0.5984, 0.2372, 0.5972], ["Zr", 0.1056, 0.4045, 0.8182], ["Zr", 0.7573, 0.005, 0.8949], ["O", 0.4022, 0.1517, 0.8445], ["Zr", 0.3191, 0.1587, 0.6442], ["O", 0.2042, 0.9418, 0.9503], ["O", 0.5913, 0.642, 0.7366], ["Zr", 0.4712, 0.7432, 0.7679], ["O", 0.4515, 0.8444, 0.9719], ["O", 0.2489, 0.7079, 0.5186], ["Zr", 0.5794, 0.6172, 0.5716], ["O", 0.9814, 0.2585, 0.5687], ["Zr", 0.147, 0.5874, 0.7356], ["O", 0.6384, 0.4628, 0.6012], ["O", 0.9179, 0.3161, 0.6606], ["O", 0.755, 0.2451, 0.5255], ["O", 0.2721, 0.0588, 0.702], ["Zr", 0.0259, 0.4145, 0.5457], ["Zr", 0.6706, 0.6735, 0.6739], ["O", 0.8221, 0.4235, 0.7806], ["O", 0.6007, 0.0548, 0.6982], ["O", 0.119, 0.7642, 0.7496], ["O", 0.2053, 0.5586, 0.6733], ["O", 0.8626, 0.5556, 0.9498], ["O", 0.3152, 0.8115, 0.7904], ["Zr", 0.1114, 0.5911, 0.9092], ["Y", 0.1387, 0.7612, 0.821], ["O", 0.0631, 0.7285, 0.9567], ["O", 0.3736, 0.9458, 0.8639], ["O", 0.9892, 0.2633, 0.9502], ["Y", 0.7802, 0.3076, 0.5943], ["O", 0.3505, 0.8925, 0.4869], ["Zr", 0.4018, 0.5622, 0.8621], ["O", 0.1985, 0.0212, 0.7802], ["O", 0.013, 0.0296, 0.5221], ["O", 0.7417, 0.5734, 0.8547], ["O", 0.6196, 0.1228, 0.8782], ["O", 0.8471, 0.8939, 0.4848], ["O", 0.5684, 0.8906, 0.783], ["O", 0.9357, 0.0335, 0.9164], ["O", 0.4261, 0.0299, 0.6173], ["O", 0.7551, 0.7153, 0.5197], ["O", 0.9975, 0.7497, 0.595], ["Zr", 0.4883, 0.3736, 0.6192], ["Zr", 0.2072, 0.1909, 0.7432], ["Y", 0.3762, 0.894, 0.565], ["O", 0.0156, 0.7112, 0.876], ["O", 0.6723, 0.4522, 0.9324], ["O", 0.0026, 0.9893, 0.6501], ["Zr", 0.1026, 0.8669, 0.6243], ["O", 0.4374, 0.4681, 0.7985], ["Y", 0.6717, 0.9042, 0.5383], ["O", 0.4672, 0.6662, 0.9079], ["O", 0.7699, 0.5362, 0.6888], ["O", 0.2501, 0.4377, 0.8557], ["O", 0.4295, 0.4892, 0.6686], ["O", 0.6464, 0.6702, 0.9718], ["O", 0.2863, 0.7272, 0.6038], ["Zr", 0.5278, 0.0188, 0.8353], ["O", 0.6788, 0.9575, 0.6003], ["O", 0.5195, 0.6842, 0.6391], ["Zr", 0.2565, 0.5797, 0.5641], ["O", 0.7388, 0.6797, 0.6054], ["O", 0.4152, 0.5262, 0.5797], ["O", 0.1249, 0.4843, 0.5942], ["O", 0.5187, 0.013, 0.5206], ["O", 0.777, 0.1482, 0.6428], ["Y", 0.111, 0.3766, 0.6572], ["O", 0.019, 0.4582, 0.8822], ["Zr", 0.9171, 0.1228, 0.6819], ["O", 0.0186, 0.4766, 0.7154], ["Zr", 0.3521, 0.6721, 0.6658], ["O", 0.1945, 0.4514, 0.5159], ["O", 0.3374, 0.6091, 0.7373], ["O", 0.3449, 0.2906, 0.602], ["Zr", 0.9974, 0.8634, 0.9125], ["O", 0.2498, 0.6718, 0.8769], ["O", 0.9169, 0.384, 0.4834], ["Y", 0.3398, 0.8267, 0.9161], ["O", 0.8244, 0.8359, 0.8986], ["O", 0.5286, 0.7832, 0.5542], ["O", 0.2004, 0.8143, 0.6738], ["O", 0.8397, 0.1046, 0.8458], ["O", 0.2095, 0.534, 0.9585], ["O", 0.2064, 0.2351, 0.8106], ["Zr", 0.6039, 0.0872, 0.6302], ["O", 0.4048, 0.8141, 0.7096], ["Zr", 0.6112, 0.2993, 0.8967], ["Zr", 0.3872, 0.4281, 0.7277], ["O", 0.1221, 0.9151, 0.8654], ["O", 0.7647, 0.2472, 0.734], ["O", 0.2685, 0.2988, 0.6919], ["O", 0.0928, 0.5753, 0.802], ["O", 0.408, 0.3672, 0.4908], ["O", 0.6313, 0.1105, 0.7845], ["O", 0.4662, 0.397, 0.8793], ["O", 0.718, 0.0244, 0.9586], ["O", 0.2153, 0.4123, 0.7619], ["Zr", 0.8391, 0.4728, 0.8921], ["O", 0.1952, 0.9734, 0.5837], ["O", 0.5707, 0.3946, 0.7337], ["O", 0.2054, 0.2172, 0.5205], ["O", 0.3763, 0.3745, 0.9854], ["O", 0.8849, 0.4807, 0.5781], ["O", 0.7221, 0.821, 0.7002], ["Zr", 0.8561, 0.4081, 0.7144], ["O", 0.4056, 0.2501, 0.7607], ["O", 0.6186, 0.8995, 0.8712], ["O", 0.5716, 0.5508, 0.51], ["O", 0.9934, 0.5861, 0.5115], ["O", 0.8529, 0.0276, 0.7321], ["O", 0.5266, 0.6594, 0.8267], ["Y", 0.6404, 0.5055, 0.7903], ["Zr", 0.1089, 0.1309, 0.5631], ["Zr", 0.2313, 0.0578, 0.8446], ["O", 0.1465, 0.188, 0.6259], ["Zr", 0.8784, 0.6535, 0.5661], ["O", 0.9687, 0.2849, 0.826], ["Zr", 0.791, 0.2452, 0.8029], ["Zr", 0.3688, 0.3153, 0.8243]]}, "structure_after_r2scan": {"lattice_angstrom": [[11.361, 0.0, 0.0], [0.0, 11.361, 0.0], [0.0, 0.0, 30.69]], "sites_fractional": [["Ge", 0.9735, 0.9841, 0.4625], ["Ge", 0.229, 0.3417, 0.4892], ["Ge", 0.9726, 0.5045, 0.4557], ["Ge", 0.2601, 0.7647, 0.4683], ["Ge", 0.4672, 0.9842, 0.468], ["Ge", 0.7734, 0.274, 0.4685], ["Ge", 0.479, 0.471, 0.4687], ["Ge", 0.7716, 0.7674, 0.4562], ["Ge", 0.1268, 0.3812, 0.418], ["Ge", 0.3659, 0.1334, 0.4211], ["Ge", 0.1209, 0.872, 0.4201], ["Ge", 0.3742, 0.6215, 0.4227], ["Ge", 0.6248, 0.373, 0.4211], ["Ge", 0.8709, 0.1304, 0.4188], ["Ge", 0.6126, 0.8765, 0.4176], ["Ge", 0.8665, 0.6306, 0.4072], ["Ge", 0.0006, 0.2501, 0.3722], ["Ge", 0.2492, 0.0012, 0.3734], ["Ge", 0.005, 0.7539, 0.3689], ["Ge", 0.2521, 0.5039, 0.3719], ["Ge", 0.4992, 0.2471, 0.3733], ["Ge", 0.746, 0.0022, 0.3724], ["Ge", 0.4953, 0.7451, 0.3722], ["Ge", 0.7394, 0.4939, 0.3696], ["Ge", 0.125, 0.125, 0.3239], ["Ge", 0.375, 0.375, 0.3239], ["Ge", 0.125, 0.625, 0.3239], ["Ge", 0.375, 0.875, 0.3239], ["Ge", 0.625, 0.125, 0.3239], ["Ge", 0.875, 0.375, 0.3239], ["Ge", 0.625, 0.625, 0.3239], ["Ge", 0.875, 0.875, 0.3239], ["Ge", 0.0, 0.0, 0.2776], ["Ge", 0.25, 0.25, 0.2776], ["Ge", 0.0, 0.5, 0.2776], ["Ge", 0.25, 0.75, 0.2776], ["Ge", 0.5, 0.0, 0.2776], ["Ge", 0.75, 0.25, 0.2776], ["Ge", 0.5, 0.5, 0.2776], ["Ge", 0.75, 0.75, 0.2776], ["Ge", 0.125, 0.375, 0.2314], ["Ge", 0.375, 0.125, 0.2314], ["Ge", 0.125, 0.875, 0.2314], ["Ge", 0.375, 0.625, 0.2314], ["Ge", 0.625, 0.375, 0.2314], ["Ge", 0.875, 0.125, 0.2314], ["Ge", 0.625, 0.875, 0.2314], ["Ge", 0.875, 0.625, 0.2314], ["Ge", 0.0, 0.25, 0.1851], ["Ge", 0.25, 0.0, 0.1851], ["Ge", 0.0, 0.75, 0.1851], ["Ge", 0.25, 0.5, 0.1851], ["Ge", 0.5, 0.25, 0.1851], ["Ge", 0.75, 0.0, 0.1851], ["Ge", 0.5, 0.75, 0.1851], ["Ge", 0.75, 0.5, 0.1851], ["Ge", 0.125, 0.125, 0.1388], ["Ge", 0.375, 0.375, 0.1388], ["Ge", 0.125, 0.625, 0.1388], ["Ge", 0.375, 0.875, 0.1388], ["Ge", 0.625, 0.125, 0.1388], ["Ge", 0.875, 0.375, 0.1388], ["Ge", 0.625, 0.625, 0.1388], ["Ge", 0.875, 0.875, 0.1388], ["Ge", 0.9977, 0.0018, 0.095], ["Ge", 0.2521, 0.2459, 0.0924], ["Ge", 0.9992, 0.4962, 0.0905], ["Ge", 0.2554, 0.7496, 0.0913], ["Ge", 0.4993, 0.9997, 0.0902], ["Ge", 0.7495, 0.2539, 0.0895], ["Ge", 0.5037, 0.5014, 0.0906], ["Ge", 0.7552, 0.7433, 0.0933], ["Ge", 0.1222, 0.3624, 0.0454], ["Ge", 0.3694, 0.1221, 0.0419], ["Ge", 0.1306, 0.8868, 0.0502], ["Ge", 0.3826, 0.6281, 0.0419], ["Ge", 0.6332, 0.3872, 0.0404], ["Ge", 0.8842, 0.1276, 0.0457], ["Ge", 0.6351, 0.8718, 0.0483], ["Ge", 0.8692, 0.6148, 0.0426], ["Ge", 0.0366, 0.2064, 0.996], ["Ge", 0.2013, 0.0361, 0.998], ["Ge", 0.9923, 0.7679, 0.0093], ["Ge", 0.2649, 0.4763, 0.0039], ["Ge", 0.4787, 0.2769, 0.0021], ["Ge", 0.779, 0.9782, 0.0037], ["Ge", 0.5334, 0.7437, 0.997], ["Ge", 0.7385, 0.5242, 0.9802], ["O", 0.7768, 0.3008, 0.878], ["O", 0.5376, 0.2284, 0.953], ["Y", 0.6109, 0.7133, 0.8929], ["O", 0.5995, 0.3091, 0.822], ["Zr", 0.205, 0.8846, 0.7305], ["Zr", 0.9482, 0.1833, 0.8854], ["O", 0.1133, 0.1417, 0.8821], ["O", 0.8937, 0.8754, 0.9837], ["O", 0.4655, 0.2246, 0.6703], ["O", 0.0266, 0.1948, 0.7141], ["Zr", 0.6852, 0.9585, 0.7365], ["Zr", 0.5523, 0.2102, 0.7332], ["O", 0.5663, 0.2283, 0.5937], ["Zr", 0.0867, 0.3855, 0.8189], ["Zr", 0.7312, 0.9982, 0.8945], ["O", 0.3761, 0.1293, 0.8434], ["Zr", 0.2886, 0.1471, 0.6446], ["O", 0.2286, 0.9509, 0.9522], ["O", 0.5506, 0.6307, 0.7375], ["Zr", 0.4299, 0.741, 0.7692], ["O", 0.4873, 0.8275, 0.9526], ["O", 0.2278, 0.722, 0.5219], ["Zr", 0.5406, 0.6053, 0.5763], ["O", 0.9396, 0.2452, 0.5692], ["Zr", 0.1163, 0.5743, 0.7358], ["O", 0.6046, 0.4546, 0.6035], ["O", 0.8873, 0.3104, 0.6601], ["O", 0.7256, 0.2452, 0.5197], ["O", 0.2499, 0.053, 0.7023], ["Zr", 0.0086, 0.3913, 0.5433], ["Zr", 0.6367, 0.6615, 0.682], ["O", 0.7872, 0.4188, 0.7826], ["O", 0.5838, 0.0488, 0.6981], ["O", 0.085, 0.7461, 0.749], ["O", 0.1705, 0.5577, 0.6695], ["O", 0.8712, 0.55, 0.9441], ["O", 0.2748, 0.8027, 0.7889], ["Zr", 0.0718, 0.5803, 0.9143], ["Y", 0.1064, 0.7424, 0.8221], ["O", 0.0549, 0.735, 0.9561], ["O", 0.3515, 0.9216, 0.8612], ["O", 0.968, 0.2528, 0.9479], ["Y", 0.7466, 0.3025, 0.5896], ["O", 0.344, 0.8927, 0.4851], ["Zr", 0.3654, 0.5474, 0.8632], ["O", 0.1645, 0.013, 0.7792], ["O", 0.015, 0.0261, 0.5142], ["O", 0.7019, 0.571, 0.8553], ["O", 0.5962, 0.116, 0.8771], ["O", 0.852, 0.8904, 0.4767], ["O", 0.5267, 0.8871, 0.7775], ["O", 0.9128, 0.0225, 0.9127], ["O", 0.4023, 0.0263, 0.6169], ["O", 0.7524, 0.7076, 0.5087], ["O", 0.994, 0.7194, 0.5858], ["Zr", 0.4582, 0.3568, 0.621], ["Zr", 0.1804, 0.1843, 0.7428], ["Y", 0.3577, 0.8906, 0.5674], ["O", 0.9791, 0.6956, 0.8759], ["O", 0.6815, 0.4362, 0.9338], ["O", 0.9686, 0.0043, 0.6166], ["Zr", 0.0794, 0.8564, 0.6152], ["O", 0.4051, 0.4547, 0.7976], ["Y", 0.6573, 0.8642, 0.5464], ["O", 0.4342, 0.6391, 0.9101], ["O", 0.7439, 0.5277, 0.6877], ["O", 0.2327, 0.4131, 0.8555], ["O", 0.4041, 0.4772, 0.6702], ["O", 0.646, 0.6543, 0.9691], ["O", 0.247, 0.7419, 0.6095], ["Zr", 0.5043, 0.0039, 0.8331], ["O", 0.6418, 0.9392, 0.6056], ["O", 0.4981, 0.6776, 0.6404], ["Zr", 0.2076, 0.5923, 0.5691], ["O", 0.7088, 0.6833, 0.5903], ["O", 0.3636, 0.5362, 0.5872], ["O", 0.0912, 0.4662, 0.593], ["O", 0.5264, 0.9948, 0.5199], ["O", 0.7516, 0.1452, 0.6362], ["Y", 0.0813, 0.3691, 0.6592], ["O", 0.9976, 0.4455, 0.8789], ["Zr", 0.9048, 0.1194, 0.6679], ["O", 0.9857, 0.4669, 0.7153], ["Zr", 0.329, 0.6467, 0.6662], ["O", 0.184, 0.4727, 0.5155], ["O", 0.3046, 0.5913, 0.7358], ["O", 0.3196, 0.2754, 0.6003], ["Zr", 0.9635, 0.8505, 0.9117], ["O", 0.2143, 0.6545, 0.8778], ["O", 0.9031, 0.3717, 0.478], ["Y", 0.3181, 0.8125, 0.9164], ["O", 0.7921, 0.8261, 0.9001], ["O", 0.4973, 0.7664, 0.5518], ["O", 0.1148, 0.8533, 0.6752], ["O", 0.8161, 0.0933, 0.8443], ["O", 0.1873, 0.523, 0.9576], ["O", 0.1904, 0.2228, 0.8099], ["Zr", 0.5788, 0.0819, 0.6306], ["O", 0.35, 0.7963, 0.7061], ["Zr", 0.5923, 0.2921, 0.8971], ["Zr", 0.3606, 0.4134, 0.7296], ["O", 0.0984, 0.8986, 0.8667], ["O", 0.7378, 0.238, 0.7364], ["O", 0.2478, 0.2898, 0.6901], ["O", 0.0737, 0.5574, 0.8012], ["O", 0.3843, 0.3478, 0.4834], ["O", 0.6199, 0.0935, 0.784], ["O", 0.4481, 0.3864, 0.8798], ["O", 0.7051, 0.0285, 0.958], ["O", 0.1818, 0.3923, 0.758], ["Zr", 0.8171, 0.4737, 0.8868], ["O", 0.182, 0.9741, 0.5811], ["O", 0.5461, 0.3853, 0.7326], ["O", 0.142, 0.2498, 0.5242], ["O", 0.3705, 0.3779, 0.9825], ["O", 0.8545, 0.4647, 0.5698], ["O", 0.6984, 0.8066, 0.7062], ["Zr", 0.8239, 0.3972, 0.7161], ["O", 0.3835, 0.2362, 0.7604], ["O", 0.6018, 0.8901, 0.8655], ["O", 0.5373, 0.5303, 0.5156], ["O", 0.9779, 0.57, 0.5083], ["O", 0.8378, 0.0161, 0.7139], ["O", 0.4802, 0.6543, 0.8259], ["Y", 0.6039, 0.4963, 0.7927], ["Zr", 0.0618, 0.1133, 0.5686], ["Zr", 0.2074, 0.0394, 0.8436], ["O", 0.1149, 0.1845, 0.6277], ["Zr", 0.8575, 0.6346, 0.5593], ["O", 0.95, 0.268, 0.8215], ["Zr", 0.7603, 0.2377, 0.8062], ["Zr", 0.3554, 0.2976, 0.8261]]}, "definitions": "The barrier for holes is the channel's valence edge less the insulator's, and that for electrons is the insulator's conduction edge less the channel's. By our own rule, the glass's valence edge passes over one filled level for every 20 anions, which in oxides usually puts it 0.2 to 0.7 eV under the highest, and with nitrogen can put it further. Its conduction edge passes over up to as many empty levels that are spread over fewer than ten atoms.", "run_times": ["r²SCAN and HSE06 on the channel's crystal in our DFT code (8 atoms): 44 s on 16 vCPUs (Intel Xeon).", "melt, quench and vibrations of the glass with PET-MAD, 6 runs (87 atoms): 726 to 2,023 s each on 4 vCPUs (AMD EPYC, Intel Xeon).", "r²SCAN relaxation of the glass in our DFT code, 6 runs (87 atoms): 100 to 357 s each on 16 vCPUs (AMD EPYC, Intel Xeon).", "levels of the glass in our DFT code, once with HSE06 and twice with dielectric-dependent PBE0, 6 runs (87 atoms): 132 to 382 s each on 16 vCPUs (AMD EPYC).", "melt and quench of the insulator on the channel with PET-MAD, 10 runs (220 atoms): 505 to 1,311 s each on 16 vCPUs (AMD EPYC, Intel Xeon).", "r²SCAN relaxation of the stack in our DFT code, 10 runs (220 atoms): 168 to 825 s each on 16 vCPUs (AMD EPYC, Intel Xeon)."]}